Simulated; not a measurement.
{"material": "amorphous SiO₂/largely crystalline HfO₂ with an oxide layer of 50% V and 50% Y, at 3.6×10¹⁴ cations/cm²", "family": "thinner and thicker dipole layers between amorphous silica and largely crystalline hafnia", "design": {"dopant": "V", "codopant": "Y", "share": 50, "cations": 4}, "added_cations_1e14_per_cm2": {"V": 1.81, "Y": 1.81}, "method": "Learned potentials made this structure. NEP89 quenched the two films, and PET-MAD relaxed them, and then, with every mass set to 25 u, melted the middle of the stack at 5000 K, held it at 3200 K for 4.5 ps, cooled it to 1400 K in 9 ps and then to 100 K, and relaxed it. r²SCAN at 500 eV (PAW, Γ point, dipole correction) then relaxed it for up to 12 steps, towards 0.12 eV/Å. Atoms tagged 0 stayed where the potentials put them, and those tagged 2 moved as one body. The undoped stacks' and crystalline oxides' values were calculated beforehand in the DFT code, with the same PAW files. A threshold shift is the vacuum step of a blank, which is the same stack with a layer of HfO₂, less this stack's. The blank's layer has as many cations as this one. What HSE06 adds to the blank is taken from a blank with eight. No cell was tested for whether bonds still join the silica to the hafnia.", "check_against_measurements": "At this dose the method failed its check. With La, Al and Y, mean shifts from the blank were 0.165 V off, where predicting no shift gives 0.166, though the three came out in the measured order. From the stack with no layer, which wasn't the check's zero, they were 0.05 V off. The measured values were interpolated or scaled from other doses, and the other elements and quantities are unchecked at this one. No measured shift was compared for V. Measured with Y alone, in other stacks: −0.14 V for 0.1 nm of its oxide, and −0.22 V for 0.7 nm (Zheng et al., IEEE Transactions on Electron Devices, 2022).", "limits": "There is no silicon channel, gate metal or fixed charge, and the layer was put at the interface by hand. The potentials have no explicit long-range electrostatics. PET-MAD's energies favour large dipoles more than r²SCAN's do, so it probably exaggerates differences between layers. The slab's free faces can set its gap. The melt's height is fixed by an assumed volume for each oxide, which the added thickness mostly repeats.", "note": "This is one small glass. Its step scatters from glass to glass by 0.6 to 1.2 V, depending on the layer, so only the mean of many is a prediction. A state's shares are as the DFT code divides it among the atoms, and another division would give other shares.", "zero_of_the_shifts": "The blank only adds HfO₂ to HfO₂, which should shift nothing, yet its vacuum step lies 0.21 ± 0.05 V from that of the stack with no layer, for an unknown cause. So the zero of these shifts is unsure by about that much, and those from the blank were mostly more negative than the measured ones. This layer's mean shift is negative from the blank and positive from the stack with no layer, so the calculation doesn't show which way it moves a threshold.", "threshold_shift_of_all_cells_V": {"mean": -0.202, "standard_error": 0.075, "cells": 128, "mean_from_the_stack_with_no_layer": 0.011}, "r2SCAN": {"vacuum_step_hafnia_less_silica_eV": -0.967, "slab_gap_eV": 2.563, "highest_filled_state_shares": {"Si": 0.0, "O": 0.96, "Hf": 0.04, "Y": 0.0, "V": 0.0}, "lowest_empty_state_shares": {"Si": 0.01, "O": 0.29, "Hf": 0.03, "Y": 0.0, "V": 0.67}, "threshold_shift_V": -0.435, "largest_force_left_eV_per_angstrom": 0.058, "dopants": {"V": {"effective_coordination_number": 3.88, "oxygen_bond_angstrom": 1.727, "share_of_its_oxygens_on_Si": 0.11, "share_of_its_oxygens_on_Hf": 0.78}, "Y": {"effective_coordination_number": 4.53, "oxygen_bond_angstrom": 2.22, "share_of_its_oxygens_on_Si": 0.73, "share_of_its_oxygens_on_Hf": 0.64}}, "Si_O_Si_bridges": 41, "oxygens_on_one_Si": 14, "O_O_bonds": 0}, "structure_from_the_learned_potentials": {"cell_angstrom": [10.5, 10.5, 28.0], "elements": "Si O O Si Si Si Si O O Si Si O Si O O O O O O Si O O Si O O O O Si O Si O Si O O O O O O Si O O O Si O Si O Si Si O Si O Si Si O O Si O O O O O O O Si O Si O O O O O O O O O Hf Hf Hf O O O Hf O Hf O Hf O Hf Hf Hf O O O Hf O O Hf Hf O O Hf Hf O O O Hf O O Hf O O Hf O O O O O Hf Hf O O Hf O O Hf O O Hf Hf O O O O O O O O O O O Hf O O O O O Y O O V O Y O V O O", "tags": "000110000011010101110110011001011111011101001111100011011110010010101010121212222212222122112112112121211122111211212122112212222111211211211122111111111111", "positions_angstrom": [[0.76, 0.581, 5.895], [4.452, 4.374, 8.061], [8.65, 3.185, 6.784], [6.238, 1.405, 13.268], [9.677, 4.037, 10.548], [4.683, 7.5, 6.594], [5.706, 1.906, 5.987], [0.191, 9.733, 6.602], [2.17, 0.05, 5.242], [8.631, 1.666, 6.195], [6.879, 6.938, 10.904], [1.679, 8.516, 9.424], [9.533, 9.768, 7.744], [7.305, 9.014, 15.602], [4.379, 6.017, 5.982], [10.471, 5.29, 11.214], [1.183, 1.844, 6.82], [1.4, 0.19, 11.103], [8.131, 4.02, 11.097], [8.264, 10.079, 14.817], [5.341, 3.475, 5.723], [5.716, 10.2, 9.456], [5.08, 6.314, 15.303], [3.704, 10.429, 7.497], [3.813, 7.754, 7.95], [5.783, 0.485, 11.982], [8.896, 9.038, 13.639], [9.352, 4.511, 7.388], [2.787, 3.875, 6.084], [0.482, 5.402, 12.746], [4.206, 8.718, 5.604], [6.645, 3.915, 11.63], [10.151, 10.023, 9.198], [6.564, 3.0, 12.997], [0.591, 1.247, 13.964], [7.932, 9.785, 11.174], [7.197, 1.58, 5.444], [5.915, 8.246, 11.261], [3.086, 4.554, 8.997], [6.142, 5.57, 11.608], [8.646, 0.603, 7.437], [3.452, 4.198, 10.521], [1.56, 3.396, 7.031], [2.054, 3.38, 8.577], [2.863, 7.433, 9.228], [0.919, 3.833, 13.188], [8.876, 8.722, 12.017], [4.041, 2.67, 10.787], [2.299, 5.942, 8.831], [7.62, 7.162, 7.743], [9.89, 1.242, 5.202], [4.726, 0.668, 8.527], [6.309, 9.842, 10.937], [3.205, 2.27, 12.114], [8.622, 8.436, 7.74], [0.714, 9.493, 10.293], [7.15, 6.819, 9.312], [3.887, 1.551, 9.62], [4.387, 2.608, 16.705], [9.582, 4.357, 8.984], [0.354, 4.46, 6.752], [10.353, 8.653, 11.412], [4.675, 0.869, 5.268], [4.265, 4.461, 6.436], [10.381, 2.655, 10.946], [3.661, 10.243, 5.872], [3.631, 7.307, 10.6], [8.454, 5.859, 7.159], [9.879, 6.038, 13.708], [5.608, 1.663, 7.604], [7.508, 0.727, 13.96], [6.298, 7.531, 6.856], [2.589, 8.613, 18.346], [6.615, 1.487, 22.796], [5.041, 8.589, 19.063], [5.177, 1.486, 21.27], [0.592, 1.374, 15.941], [10.432, 4.981, 21.266], [6.289, 10.234, 20.983], [9.06, 4.98, 22.734], [3.763, 6.741, 20.791], [10.427, 1.485, 21.267], [7.522, 10.168, 18.208], [5.174, 8.487, 21.276], [3.761, 10.239, 20.788], [7.762, 10.234, 22.368], [9.021, 3.225, 20.783], [3.748, 2.995, 18.674], [7.765, 6.733, 22.368], [7.766, 3.23, 22.366], [9.815, 1.54, 19.192], [9.261, 0.32, 15.839], [3.804, 8.491, 22.748], [8.865, 3.341, 18.621], [4.975, 1.432, 19.214], [9.015, 6.735, 20.784], [3.619, 10.336, 18.75], [9.434, 10.239, 18.529], [1.363, 8.486, 22.795], [7.906, 5.162, 19.139], [2.512, 6.735, 22.373], [6.52, 5.2, 17.748], [6.298, 3.234, 20.975], [7.16, 3.351, 17.588], [2.497, 1.49, 18.54], [2.408, 4.407, 14.494], [1.048, 3.233, 20.975], [6.621, 4.982, 22.796], [1.187, 1.842, 12.204], [1.566, 5.666, 15.594], [0.7, 10.276, 17.372], [2.514, 3.233, 22.369], [2.021, 5.99, 12.926], [9.381, 5.485, 16.832], [1.041, 6.735, 20.982], [1.224, 6.707, 17.941], [1.039, 10.236, 20.982], [9.319, 6.644, 18.564], [2.51, 10.236, 22.372], [9.056, 8.485, 22.739], [7.396, 7.211, 17.831], [6.349, 8.888, 17.474], [3.805, 1.486, 22.744], [3.77, 3.232, 20.787], [3.276, 6.616, 18.552], [6.29, 6.736, 20.985], [1.368, 4.983, 22.795], [10.426, 8.486, 21.268], [5.181, 4.983, 21.272], [6.609, 5.812, 15.651], [1.772, 3.145, 15.888], [10.123, 2.891, 17.042], [9.012, 10.236, 20.781], [4.958, 5.0, 19.048], [10.119, 8.482, 19.224], [6.616, 8.484, 22.798], [10.355, 4.826, 19.105], [9.801, 8.049, 16.8], [1.363, 1.489, 22.797], [4.794, 10.311, 16.95], [0.818, 4.642, 17.123], [4.537, 6.578, 16.879], [3.809, 4.984, 22.74], [9.055, 1.48, 22.741], [5.005, 1.303, 14.324], [1.76, 8.425, 15.706], [4.052, 6.651, 12.507], [2.671, 0.749, 15.678], [5.633, 3.052, 10.729], [4.25, 1.134, 15.882], [8.196, 7.246, 11.784], [8.673, 6.869, 15.247], [4.957, 7.541, 14.294], [1.042, 8.451, 17.1], [4.306, 5.11, 14.457], [2.565, 4.656, 18.281]]}, "structure_after_r2SCAN": {"cell_angstrom": [10.5, 10.5, 28.0], "elements": "Si O O Si Si Si Si O O Si Si O Si O O O O O O Si O O Si O O O O Si O Si O Si O O O O O O Si O O O Si O Si O Si Si O Si O Si Si O O Si O O O O O O O Si O Si O O O O O O O O O Hf Hf Hf O O O Hf O Hf O Hf O Hf Hf Hf O O O Hf O O Hf Hf O O Hf Hf O O O Hf O O Hf O O Hf O O O O O Hf Hf O O Hf O O Hf O O Hf Hf O O O O O O O O O O O Hf O O O O O Y O O V O Y O V O O", "tags": "000110000011010101110110011001011111011101001111100011011110010010101010121212222212222122112112112121211122111211212122112212222111211211211122111111111111", "positions_angstrom": [[0.76, 0.581, 5.895], [4.452, 4.374, 8.061], [8.65, 3.185, 6.784], [6.6, 1.277, 13.17], [9.739, 3.928, 10.507], [4.683, 7.5, 6.594], [5.706, 1.906, 5.987], [0.191, 9.733, 6.602], [2.17, 0.05, 5.242], [8.631, 1.666, 6.195], [6.976, 6.864, 10.89], [1.663, 8.505, 9.182], [9.533, 9.768, 7.744], [7.566, 8.756, 15.328], [4.379, 6.017, 5.982], [10.658, 5.113, 11.108], [1.183, 1.844, 6.82], [1.541, 0.096, 10.967], [8.218, 4.016, 11.093], [8.556, 9.874, 14.679], [5.341, 3.475, 5.723], [5.752, 10.151, 9.385], [5.406, 5.914, 15.015], [3.704, 10.429, 7.497], [3.813, 7.754, 7.95], [6.138, 0.452, 11.837], [9.196, 8.95, 13.447], [9.352, 4.511, 7.388], [2.787, 3.875, 6.084], [0.726, 5.21, 12.615], [4.206, 8.718, 5.604], [6.753, 3.871, 11.662], [10.17, 10.068, 9.175], [6.827, 2.89, 12.984], [0.667, 0.943, 13.777], [8.098, 9.587, 10.967], [7.197, 1.58, 5.444], [6.026, 8.186, 11.224], [3.105, 4.53, 9.011], [6.229, 5.521, 11.588], [8.646, 0.603, 7.437], [3.514, 4.153, 10.512], [1.56, 3.396, 7.031], [2.054, 3.38, 8.577], [2.872, 7.447, 9.216], [1.003, 3.625, 13.074], [9.053, 8.578, 11.865], [4.11, 2.653, 10.823], [2.347, 5.931, 8.906], [7.62, 7.162, 7.743], [9.89, 1.242, 5.202], [4.726, 0.668, 8.527], [6.471, 9.75, 10.802], [3.263, 2.283, 12.171], [8.622, 8.436, 7.74], [0.79, 9.444, 10.153], [7.182, 6.778, 9.291], [3.937, 1.527, 9.668], [4.735, 2.253, 16.4], [9.582, 4.357, 8.984], [0.354, 4.46, 6.752], [10.51, 8.495, 11.227], [4.675, 0.869, 5.268], [4.265, 4.461, 6.436], [10.348, 2.484, 10.86], [3.661, 10.243, 5.872], [3.591, 7.504, 10.618], [8.454, 5.859, 7.159], [10.212, 5.984, 13.543], [5.608, 1.663, 7.604], [7.87, 0.625, 13.893], [6.298, 7.531, 6.856], [2.935, 8.158, 17.965], [6.953, 1.006, 22.434], [5.323, 8.06, 18.722], [5.515, 1.004, 20.909], [0.966, 1.016, 15.723], [10.771, 4.5, 20.904], [6.628, 9.753, 20.622], [9.398, 4.498, 22.373], [4.102, 6.26, 20.429], [10.765, 1.004, 20.906], [7.796, 9.625, 17.989], [5.513, 8.006, 20.914], [4.1, 9.758, 20.426], [8.101, 9.753, 22.006], [9.36, 2.744, 20.421], [4.077, 2.588, 18.342], [8.103, 6.252, 22.007], [8.104, 2.749, 22.004], [10.136, 1.039, 18.781], [9.535, -0.036, 15.83], [4.142, 8.009, 22.386], [9.229, 2.879, 18.272], [5.256, 0.966, 18.857], [9.353, 6.254, 20.422], [3.87, 9.918, 18.412], [9.746, 9.744, 18.074], [1.701, 8.005, 22.434], [8.248, 4.716, 18.742], [2.851, 6.254, 22.011], [6.86, 4.713, 17.371], [6.636, 2.752, 20.613], [7.557, 2.895, 17.181], [2.802, 1.082, 18.132], [2.788, 3.979, 14.091], [1.387, 2.752, 20.614], [6.959, 4.5, 22.434], [1.211, 1.706, 12.085], [2.105, 5.264, 15.284], [1.141, 9.835, 17.038], [2.852, 2.752, 22.008], [2.295, 5.664, 12.682], [9.795, 5.158, 16.44], [1.38, 6.254, 20.62], [1.554, 6.297, 17.584], [1.378, 9.755, 20.62], [9.663, 6.211, 18.208], [2.848, 9.755, 22.01], [9.394, 8.004, 22.377], [7.749, 6.76, 17.387], [6.622, 8.428, 17.169], [4.144, 1.005, 22.383], [4.109, 2.751, 20.425], [3.611, 6.193, 18.239], [6.628, 6.255, 20.623], [1.707, 4.502, 22.434], [10.765, 8.005, 20.906], [5.52, 4.502, 20.91], [6.926, 5.368, 15.285], [2.154, 2.749, 15.522], [10.511, 2.54, 16.716], [9.35, 9.755, 20.42], [5.33, 4.464, 18.706], [10.467, 8.036, 18.873], [6.954, 8.003, 22.437], [10.69, 4.388, 18.742], [10.116, 7.762, 16.493], [1.701, 1.008, 22.435], [5.081, 9.892, 16.651], [1.2, 4.283, 16.746], [4.887, 6.044, 16.6], [4.147, 4.503, 22.379], [9.394, 0.999, 22.379], [5.314, 0.995, 14.111], [2.086, 7.987, 15.312], [4.154, 6.695, 12.445], [2.986, 0.366, 15.311], [5.69, 3.023, 10.808], [4.551, 0.751, 15.63], [8.322, 7.115, 11.742], [8.886, 6.613, 15.022], [5.275, 7.292, 14.222], [1.404, 8.029, 16.734], [4.638, 4.827, 14.041], [2.881, 4.239, 18.0]]}, "run_times": ["melt and quench of 2 cells with the learned potential PET-MAD, 64 runs (156 atoms): 1,928 to 7,287 s each on 4 vCPUs (AMD EPYC, Intel Xeon).", "r²SCAN relaxation, 128 runs (156 atoms): 80 to 894 s each on 16 vCPUs (AMD EPYC, Intel Xeon).", "HSE06 single point, 4 runs (156 atoms): 507 to 569 s each on 16 vCPUs (AMD EPYC)."]}